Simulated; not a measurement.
{"formula": "Nb4Al2CN", "space_group": "P-3m1", "property": "electric field gradients and quadrupole couplings", "method": {"name": "r²SCAN", "program": "dft", "known_error": "In our tests on 74 crystals, 83 quadrupole couplings of various elements lay typically 10% from the measured ones, and within 25% four times in five, though small ones can be far off."}, "notes": ["The gradients are for atoms at rest. Vzz is the tensor's principal value of largest size. A coupling is the size of eQVzz/h, for the isotope's tabulated quadrupole moment Q (Stone, IAEA, INDC(NDS)-0833, 2021). A site's number counts its element's sites in the structure's order.", "At Nb1, Nb2, C and N, a coarser mesh of k-points may change the gradient by up to a quarter, or by 0.04 × 10²¹ V/m² where it is small."], "structure": {"cell": {"a": 3.045, "c": 14.195}, "sites": [["Nb", "2d", "1/3", "2/3", 0.0894], ["Nb", "2d", "1/3", "2/3", 0.4059], ["Al", "2d", "1/3", "2/3", 0.751], ["C", "1a", 0, 0, 0], ["N", "1b", 0, 0, 0.5]], "relaxed_in": "r²SCAN", "starting_structure": "a calculated one from the Open Quantum Materials Database"}, "values": {"sites": {"Nb1": {"Vzz_1e21_V_per_m2": 5.61, "asymmetry": 0.0, "isotope": "93Nb", "quadrupole_coupling_size_MHz": 43.4, "highest_NQR_line_MHz": 7.24}, "Nb2": {"Vzz_1e21_V_per_m2": 3.95, "asymmetry": 0.0, "isotope": "93Nb", "quadrupole_coupling_size_MHz": 30.5, "highest_NQR_line_MHz": 5.09}, "Al": {"Vzz_1e21_V_per_m2": -4.15, "asymmetry": 0.0, "Vzz_axis": "along c", "isotope": "27Al", "quadrupole_coupling_size_MHz": 14.7, "highest_NQR_line_MHz": 4.41}, "C": {"Vzz_1e21_V_per_m2": 0.27, "asymmetry": 0.0}, "N": {"Vzz_1e21_V_per_m2": -0.71, "asymmetry": 0.0, "isotope": "14N", "quadrupole_coupling_size_MHz": 0.348, "highest_NQR_line_MHz": 0.261}}}, "ground_state": {"method": "r²SCAN", "program": "dft", "energy_above_hull_meV_per_atom": 82, "magnetic_order": "none"}, "notes_on_the_results": {"notes": ["By Löwdin's projections, Al's p orbital along the axis of Vzz holds 0.95 electrons, and the two across it 0.65 each on average. These counts move charge from anions to cations, so they compare only between sites with like neighbours, and to about 0.03 electron. They can explain a change of tens of percent in a gradient, but no smaller one."]}, "run_times": {"this_property": ["r²SCAN single point with electric field gradients (8 atoms, 4,374 k-points): 5 s on 16 vCPUs (AMD EPYC).", "r²SCAN single point with electric field gradients (8 atoms, 1,764 k-points): 13 s on 4 vCPUs (AMD EPYC).", "r²SCAN single point (8 atoms, 972 k-points): 7 s on 4 vCPUs (AMD EPYC).", "Together these used 2.7 vCPU-minutes."]}}